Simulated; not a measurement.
{"formula": "SiO2", "space_group": "P4_32_12", "property": "point defect", "of": {"defect": "O vacancy", "site": ["O", "8b", 0.0577, 0.3752, 0.4042]}, "method": {"name": "r²SCAN supercell at one k-point, searched from several starting structures in PBEsol, corrected for its size, and set against HSE06's band edges", "program": "VASP 6.6.1, with our DFT code for the band edges and the permittivity, and pydefect 0.10.1 for the correction", "known_error": "Seven anion vacancies' levels were 0.6 eV from measured ones on average; formation energies were 0.5 eV off for Schottky and Frenkel pairs, nearly all in halides, and a like calculation of neutral oxygen vacancies was 0.8 eV off."}, "notes": ["An element's sites are numbered in the order in which the structure lists them.", "The remaining notes are on the crystal's structure and ground state.", "A real form can lie above another if it is made at high pressure or temperature. DFT can also misrank two forms, as r²SCAN puts rutile above anatase, and hcp Co above bcc.", "The gap in r²SCAN is typically 20 to 30% too narrow, by our tests."], "caution": "Some of these results are doubtful; see the notes after them.", "structure": {"cell": {"a": 7.528, "c": 8.642}, "sites": [["Si", "4a", 0.085, 0.085, 0], ["Si", "8b", 0.1194, 0.675, 0.9991], ["O", "8b", 0.0577, 0.3752, 0.4042], ["O", "8b", 0.1191, 0.8835, 0.4522], ["O", "8b", 0.136, 0.2058, 0.147]], "relaxed_in": "r²SCAN", "starting_structure": "a measured one from the Crystallography Open Database"}, "values": {"stable_charges": null, "transition_levels": null, "formation_energy_with_fermi_level_at_valence_band_top_eV": null, "formation_energy_with_fermi_level_in_mid_gap_eV": null}, "ground_state": {"method": "r²SCAN", "program": "our DFT code", "energy_above_hull_meV_per_atom": 11, "magnetic_order": "none"}, "notes_on_the_results": {"notes": ["Charges from +2 to 0 were calculated, in a supercell of 72 atoms whose images lie 10.6 Å apart. There, at one mean-value k-point, away from Γ, VASP relaxed 18 defect structures with PBEsol, and then, with r²SCAN, the best at each charge that the defect held. A relaxation stops, often at its first step in the second functional, once it is predicted to gain under 4 meV more in the first or 8 meV in the second, and that gain is counted. One that runs out of steps may have up to 50 meV left. The size correction (after Kumagai and Oba) uses a static permittivity of 4.0 to 4.5 by axis. Each of three sites of O had its own search through the charges. The numbers here are for the site O1.", "The band edges are HSE06's, by our DFT code, 7.6 eV apart. Aligned by the mean electrostatic potential, HSE06's valence-band top lies 0.88 eV below r²SCAN's, and its conduction-band bottom 0.33 eV above r²SCAN's, whose gap is 6.36 eV with the supercell's settings. Unless it is said below, a deep level stays put while those edges move, so its depth changes by that edge's shift.", "The defect's levels aren't settled, since at a charge of +2 the whole cell rearranged. Started from the same rearrangement, the perfect supercell gains nothing that matters in PBEsol, so the rearrangement is the defect's own, and reaches too far for this cell.", "The study goes on without counting those runs of the defect, so none of the numbers below is settled. That leaves no calculated state at a charge of +2, though one there may be stable. It may lie far lower, so any formation energy below may be far too high, and any charge beyond those that were calculated is a guess. As the Fermi level rises through the gap, the defect's charge goes from +1 to 0. (+1/0) lies 1.50 eV above the valence-band top and 6.07 eV below the conduction-band bottom.", "At a charge of +1, with one unpaired electron and 71% of the atoms' spin on two Si and three O, its 2 nearest Si (at first 1.61 Å away) move about 0.1 Å inwards. At a charge of 0, its 2 nearest Si (at first 1.61 Å away) move about 0.3 Å inwards.", "Formation energy, not settled: 0.97 eV with the Fermi level in mid-gap (−0.53 eV at the valence-band top and 0.97 eV at the conduction-band bottom), under the conditions of growth that favour the defect most, with a chemical potential, counted from the element at 0 K, of −4.52 eV for O, in equilibrium with elemental Si. Under the conditions that favour it least, it costs 3.42 eV more. Where the energy is below zero, the defect would form until it had moved the Fermi level.", "At a charge of +1 the defect can capture an electron from the conduction-band bottom, which frees 6.07 eV. Its luminescence isn't settled, since its levels aren't, so these numbers are only for information. The atoms then move, by 2.2 amu^½ Å in mass-weighted distance, and give 2.27 eV to phonons, so the emission peaks at 3.80 eV. Of that relaxation, 0.41 eV is the correction for the cell's size, mostly for the ions' polarisation beyond it. The motion and its forces are only those within the cell. By the forces that set off that motion, the phonons' mean energy is 81 meV, and so the Huang–Rhys factor is 28. That makes the band 1.01 eV wide at half its height in the cold, and 1.05 eV at 300 K. The two states' parabolas cross 1.6 eV up, which is the classical barrier to capture without light. Any error in HSE06's gap passes into these energies.", "At a charge of +2 at least one starting structure didn't settle, or rearranged the whole cell, and is left out. No run was made at a negative charge, since the search stops where PBEsol shows no level of the defect's own for more electrons, so such a state isn't ruled out.", "The levels on the other sites are only for information, and are from r²SCAN's energies, counted from HSE06's valence-band top. On O2 it costs 0.13 eV more in mid-gap, and has (+1/0) at 1.54 eV, though that isn't settled. On O3 it costs 0.02 eV less in mid-gap, and has (+1/0) at 1.59 eV, though that isn't settled. On O2 and O3 the levels aren't settled, since at a charge of +2 the whole cell rearranged. Started from the same rearrangement, the perfect supercell gains nothing that matters in PBEsol, so the rearrangement is the defect's own, and reaches too far for this cell. So a lower state on another site may have been missed.", "These further numbers aren't settled. A state at a charge of +2 isn't counted, since the whole cell rearranged. If it is counted, then by r²SCAN's own states, at +2, +1 and 0, (+2/0) lies 2.16 eV above the valence-band top.", "The remaining notes are on the crystal's structure and ground state.", "The crystal lies 11 meV per atom above another structure of this formula, a measured one (COD 9005017) in space group P3_221."]}, "run_times": {"this_property": ["Our DFT code, r²SCAN single point (36 atoms, 3×3×3 k-mesh): 13 s on 4 vCPUs (AMD EPYC).", "Our DFT code, HSE06 single point with band energies (36 atoms, 3×3×3 k-mesh, bands at 5 k-points): 2.6 min on 16 vCPUs (AMD EPYC).", "Our DFT code, r²SCAN single point with band energies (36 atoms, 54 k-points, bands at 4 k-points): 11 s on 16 vCPUs (AMD EPYC).", "Our DFT code, r²SCAN DFPT Γ-point phonons, permittivity and Born charges with their ground state (36 atoms, 3×3×3 k-mesh, 3×3×3 k-mesh for the density and further k-points of its own for the field's response): 1.8 min on 16 vCPUs (AMD EPYC).", "pydefect, finite-size charge corrections, 14 runs: 2 to 3 s each on 4 vCPUs, summing to 29 s.", "Its runs, timed or not, include those on the perfect crystal, and any on an element, but not those behind its hull of competing phases."]}}